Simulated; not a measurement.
{"formula": "C5H11NO5", "space_group": "Cc", "property": "effective masses", "method": {"name": "r²SCAN+rVV10 without spin–orbit coupling or phonons, as the bare bands' conductivity masses, averaged over each edge's carriers at 300 K", "program": "The DFT code and BoltzTraP2 26.3.1"}, "notes": ["A carrier's mass is the harmonic mean over directions.", "The distance to the next band is the least at one k-point, among the states within 0.1 eV of the edge.", "Values are capped at 50 mₑ. A heavier mass is only rough, and the interpolation's noise can make it far too light.", "Coordinates of k are in the reciprocal axes of the conventional cell.", "The remaining notes are on the crystal's structure and ground state.", "In a crystal of molecules, the gap in r²SCAN+rVV10 was typically 35 to 45% narrower than by G₀W₀ in our tests."], "structure": {"cell": {"a": 9.204, "b": 10.553, "c": 7.815, "beta": 112.62}, "sites": [["C", "4a", 0, 0.035, 0], ["C", "4a", 0.0672, 0.2638, 0.0188], ["C", "4a", 0.0754, 0.3165, 0.2043], ["C", "4a", 0.1219, 0.3121, 0.7374], ["C", "4a", 0.16, 0.3463, 0.9374], ["H", "4a", 0.051, 0.0594, 0.5163], ["H", "4a", 0.1275, 0.4457, 0.9404], ["H", "4a", 0.1924, 0.1095, 0.9633], ["H", "4a", 0.2022, 0.117, 0.1805], ["H", "4a", 0.193, 0.323, 0.5374], ["H", "4a", 0.2864, 0.338, 1.0165], ["H", "4a", 0.3685, 0.0292, 0.4848], ["H", "4a", 0.3737, 0.056, 0.8237], ["H", "4a", 0.4172, 0.4507, 0.3582], ["H", "4a", 0.4406, 0.4521, 0.5952], ["H", "4a", 0.4442, 0.2392, 0.4236], ["O", "4a", 0.007, 0.2489, 0.647], ["O", "4a", 0.1725, 0.2667, 0.3489], ["O", "4a", 0.2233, 0.3562, 0.6706], ["O", "4a", 0.3006, 0.014, 0.8696], ["O", "4a", 0.4861, 0.0916, 0.6955], ["N", "4a", 0.1272, 0.1307, 0.0434]], "relaxed_in": "r²SCAN+rVV10", "starting_structure": "a measured one from the Crystallography Open Database"}, "values": {"electron_mass_mₑ": 7.6, "electron_masses_by_direction_mₑ": {"at 12° from the normal to the bc plane": 5.1, "at 12° from c": 8.5, "along b": 12}, "electron_density_of_states_mass_mₑ": 9.6, "effective_density_of_conduction_states_at_300_K_per_cm3": 7.5e+20, "conduction_bottom_at": "near k = (0.33, 0, −0.17)", "distance_to_the_next_conduction_band_eV": 0.03, "hole_mass_mₑ": 8.3, "hole_masses_by_direction_mₑ": {"along c": 3.2, "normal to the bc plane": 25, "along b": "over 50"}, "hole_density_of_states_mass_mₑ": 15, "effective_density_of_valence_states_at_300_K_per_cm3": 1.4e+21, "valence_top_at": "zone-boundary point k = (0.5, 0.5, −0.5)", "distance_to_the_next_valence_band_eV": 0.0}, "ground_state": {"method": "r²SCAN+rVV10", "program": "dft", "energy_above_hull_meV_per_atom": 112, "magnetic_order": "none"}, "notes_on_the_results": {"notes": ["Holes, whose edge lies at the zone-boundary point k = (0.5, 0.5, −0.5): 3.18 mₑ along c, 24.8 normal to the bc plane and 120 along b, with a harmonic mean of 8.26. Their density-of-states mass, with all bands and valleys, is 14.6 mₑ. At the edge's own wavevector, the next band lies 0.05 eV lower. Among the states within 0.1 eV of the edge, that vertical distance falls to zero."], "on_the_method": {"known_error": "We have no test on crystals of molecules or on bands as narrow as its electrons' and holes', whose masses depend strongly on the functional, and whose real carriers often hop as small polarons."}}, "run_times": {"this_property": ["r²SCAN+rVV10 single point with band energies, 6 runs (44 atoms, 36 k-points): from 11 s (bands at 1 k-point) to 56 s (bands at 320 k-points) on 16 vCPUs (AMD EPYC), summing to 2.9 min.", "BoltzTraP2, band interpolation and Boltzmann transport (44 atoms, 10 bands, 406 irreducible k-points): 5 s on 4 vCPUs (Intel Xeon).", "Together these used 47 vCPU-minutes."]}}